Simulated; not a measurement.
{"formula": "Nd4InSbS9", "space_group": "P4_32_12", "property": "relaxed structure and ground state", "method": {"name": "LAK", "program": "VASP 6.6.1", "in_general": "The crystal is relaxed with density functional theory in VASP, a plane-wave PAW code, using LAK, a meta-GGA functional, with spin. DFT starts from a learned potential's guess (PET-MAD or PET-OMat) where that lies near the starting structure, and from the starting structure too where the guess goes far. A few collinear magnetic orders are tried wherever a moment survives, and the relaxation keeps the starting symmetry unless such an order lowers it. All this is at 0 K, for perfectly ordered crystals, without zero-point energy, spin–orbit coupling, a Hubbard U or long-range dispersion forces. VASP gives the energies, forces and stresses, and our own optimiser moves the atoms and the cell, with the stress corrected for the finite cutoff.", "caveats": ["Holding 4f in the core can leave false steps in formation energy against La and Lu, which keep it in the valence. We haven't measured them in LAK. A frozen 4f shell overstates the lanthanides' contraction. In our r²SCAN tests against measured cells, insulators' volumes were typically 2% too large with Pr or Nd and 1 to 2% too small with Dy to Tm, against 0.5% too large with Y, La or Lu.", "Our PAW files hold the 4f electrons of Nd in the core, as those of a trivalent ion, so its 4f moments and levels are left out unless a method treats that shell by name."]}, "notes": ["Nd is calculated as trivalent, with its 4f electrons held in the core, so their moment and levels are left out.", "Holding 4f in the core can leave false steps in formation energy against La and Lu, which keep it in the valence. We haven't measured them in LAK. A frozen 4f shell overstates the lanthanides' contraction. In our r²SCAN tests against measured cells, insulators' volumes were typically 2% too large with Pr or Nd and 1 to 2% too small with Dy to Tm, against 0.5% too large with Y, La or Lu."], "values": {"volume_Å3_per_atom": 25.34, "density_g_per_cm3": 4.81, "formation_energy_eV_per_atom": -1.803, "band_gap_eV": 2.87, "least_direct_gap_eV": 2.89, "magnetic_order_without_4f_moments": "none"}, "structure": {"cell": {"a": 10.354, "c": 28.366}, "sites": [["Nd", "8b", -0.0027, 0.2354, 0.3009], ["Nd", "8b", 0.0087, 0.3449, 0.4483], ["Nd", "8b", 0.0554, 0.7256, 0.5946], ["Nd", "8b", 0.0584, 0.2732, 0.5905], ["In", "8b", 0.0089, 0.7924, 0.4541], ["Sb", "8b", 0.0094, 0.1364, 0.8058], ["S", "4a", 0.1969, 0.1969, 0], ["S", "4a", 0.8196, 0.8196, 0], ["S", "8b", -0.0065, 0.4988, 0.7829], ["S", "8b", 0.0057, 0.5988, 0.4024], ["S", "8b", 0.0038, 0.981, 0.3986], ["S", "8b", 0.0144, 0.1695, 0.7117], ["S", "8b", 0.0199, 0.8138, 0.7004], ["S", "8b", 0.1745, 0.7032, 0.8738], ["S", "8b", 0.1852, 0.2967, 0.3725], ["S", "8b", 0.1985, 0.806, 0.9912]], "relaxed_in": "LAK", "starting_structure": "a measured one from the Crystallography Open Database", "before_relaxation": {"space_group": "P4_32_12", "cell": {"a": 10.072, "c": 27.829}, "sites": [["Nd", "8b", 0.0016, 0.233, 0.3007], ["Nd", "8b", 0.0103, 0.3494, 0.4472], ["Nd", "8b", 0.0562, 0.7277, 0.5924], ["Nd", "8b", 0.0597, 0.2756, 0.5883], ["In", "8b", 0.013, 0.7957, 0.4531], ["Sb", "8b", 0.0092, 0.1414, 0.8054], ["S", "4a", 0.193, 0.193, 0], ["S", "4a", 0.8165, 0.8165, 0], ["S", "8b", 0.001, 0.4967, 0.7814], ["S", "8b", 0.0036, 0.6021, 0.401], ["S", "8b", 0.0047, 0.9904, 0.3989], ["S", "8b", 0.0099, 0.1771, 0.7112], ["S", "8b", 0.02, 0.812, 0.7003], ["S", "8b", 0.1766, 0.7015, 0.8736], ["S", "8b", 0.1899, 0.2981, 0.372], ["S", "8b", 0.1975, 0.7934, 0.9943]]}}, "measured": ["The calculation began from the structure of COD 4117408 (Zhao et al., Journal of the American Chemical Society, 2012, doi:10.1021/ja2109008)."], "notes_on_the_results": {"notes": ["Relaxed Nd₄InSbS₉: space group P4_32_12, 120 atoms in the primitive cell, 25.34 Å³ per atom, 4.81 g/cm³", "Neighbours: Nd1 has 8 S (6 at 2.80 to 2.93 and 2 at 3.50 to 3.68 Å) [1 more S at 3.82 Å]. Nd2 has 8 S (6 at 2.85 to 2.93 and 2 at 3.78 to 3.80 Å) [1 more S at 4.02 Å]. Nd3 has 8 S (7 at 2.85 to 3.16 and 1 at 3.83 Å). Nd4 has 7 S (6 at 2.83 to 3.02 and 1 at 3.63 Å) [1 more S at 3.96 Å]. In has 4 S at 2.47 to 2.51 Å [InS₄ tetrahedron, angles 105 to 114°]. Sb has 4 S at 2.45 to 2.90 Å [SbS₄, all to one side, with angles of 80 to 162°]. S1 has 2 In at 2.50 Å (110° apart) and 4 Nd (2 at 3.50 and 2 at 3.83 Å). S2 has 4 Nd (2 at 2.87 and 2 at 3.02 Å). S3 and S9 have 4 Nd at 2.80 to 3.03 Å. S4 has 1 In at 2.48 Å and 3 Nd (1 at 2.92, 1 at 2.93 and 1 at 2.94 Å). S5 has 1 In at 2.51 Å, 1 Sb at 2.90 Å and 2 Nd at 2.92 and 2.99 Å. S6 has 2 Sb at 2.47 and 2.69 Å and 3 Nd (1 at 2.92, 1 at 3.63 and 1 at 3.78 Å). S7 has 1 Sb at 2.45 Å and 3 Nd (1 at 2.90, 1 at 2.93 and 1 at 3.16 Å). S8 has 4 Nd (1 at 2.80, 2 at 2.85 and 1 at 2.88 Å). S10 has 1 In at 2.47 Å and 3 Nd (1 at 2.92, 1 at 2.93 and 1 at 3.68 Å). The shortest Sb–Sb distance is 3.82 Å and Nd–Sb 3.85 Å.", "Formation energy: −1.803 eV per atom, from double hcp Nd (space group P6_3/mmc, with weak antiferromagnetic 5d moments in LAK), tetragonal In (space group I4/mmm), rhombohedral Sb (space group R-3m) and orthorhombic S₈ (space group Fddd).", "Magnetism: no moments survive from a start with parallel spins. Nd's 4f moment is left out, since its 4f electrons are held in the core.", "Band gap (LAK): 2.87 eV, indirect, from Z to Γ. At their nearest, the two edges' k-points lie 0.11 Å⁻¹ apart. The least direct gap is 2.89 eV, at a point near k = (0, 0, 0.17). Here k is in the reciprocal axes of the conventional cell."]}, "run_times": {"this_calculation": ["The learned potential PET-OMat, first guess at the structure, which DFT may not use (120 atoms): 18 s on 4 vCPUs (Intel Xeon).", "VASP, LAK single point, 2 runs (120 atoms): 2.6 h (8 k-points) and 4.2 h (4 k-points, spin-polarised, light settings) on 16 vCPUs (AMD EPYC).", "The learned potential PET-OMat, finite-difference Hessian to precondition DFT's relaxation (120 atoms): 39 s on 4 vCPUs (AMD EPYC).", "VASP, LAK relaxation (120 atoms, 4 k-points, 8 steps): 6.1 h on 32 vCPUs (Intel Xeon).", "VASP, LAK single point with band energies (120 atoms, 8 k-points, bands at 40 k-points): 5.8 h on 32 vCPUs (Intel Xeon).", "Together these used 488 vCPU-hours."]}}